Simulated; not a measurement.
{"formula": "Ba2SrCaCu", "space_group": "P4/mmm", "property": "electric field gradients and quadrupole couplings", "method": {"name": "r²SCAN", "program": "dft", "known_error": "In our tests on 74 crystals, 83 quadrupole couplings of various elements lay typically 10% from the measured ones, and within 25% four times in five, though small ones can be far off."}, "notes": ["The gradients are for atoms at rest. Vzz is the tensor's principal value of largest size. A coupling is the size of eQVzz/h, for the isotope's tabulated quadrupole moment Q (Stone, IAEA, INDC(NDS)-0833, 2021)."], "caution": "Some of these results are doubtful; see the notes after them.", "values": {"sites": {"Ba": {"Vzz_1e21_V_per_m2": -5.3, "asymmetry": 0.33, "isotope": "137Ba", "quadrupole_coupling_size_MHz": 30.2, "highest_NQR_line_MHz": 15.4}, "Sr": {"Vzz_1e21_V_per_m2": -0.19, "asymmetry": 0.0, "isotope": "87Sr", "quadrupole_coupling_size_MHz": 1.42, "highest_NQR_line_MHz": 0.237}, "Ca": {"Vzz_1e21_V_per_m2": -3.31, "asymmetry": 0.0, "isotope": "43Ca", "quadrupole_coupling_size_MHz": 3.26, "highest_NQR_line_MHz": 0.699}, "Cu": {"Vzz_1e21_V_per_m2": -3.02, "asymmetry": 0.0, "Vzz_axis": "along c (towards a neighbouring Ca)", "isotope": "63Cu", "quadrupole_coupling_size_MHz": 16.1, "highest_NQR_line_MHz": 8.04}}}, "structure": {"cell": {"a": 6.368, "c": 5.961}, "sites": [["Ba", "2e", 0, 0.5, 0.5], ["Sr", "1a", 0, 0, 0], ["Ca", "1c", 0.5, 0.5, 0], ["Cu", "1d", 0.5, 0.5, 0.5]], "relaxed_in": "r²SCAN", "starting_structure": "a calculated one from the Alexandria database"}, "ground_state": {"method": "r²SCAN", "program": "dft", "energy_above_hull_meV_per_atom": 88, "magnetic_order": "none"}, "notes_on_the_results": {"notes": ["By Löwdin's projections, Cu's d orbitals hold 9.78 electrons, and dxy + dx²−y² − (dxz + dyz)/2 − dz² is 0.00, with z along the axis of Vzz. These counts move charge from anions to cations, so they compare only between sites with like neighbours, and to about 0.03 electron. A positive imbalance makes Vzz more positive, but uneven p orbitals, which aren't counted, often outweigh it.", "At Ba, Sr and Ca, a coarser mesh of k-points may change the gradient by up to a quarter, or by 0.04 × 10²¹ V/m² where it is small."]}, "run_times": {"this_property": ["r²SCAN single point with electric field gradients, 2 runs (5 atoms): 23 s (768 k-points) and 51 s (1,620 k-points) on 4 vCPUs (Intel Xeon).", "r²SCAN single point (5 atoms, 360 k-points): 17 s on 4 vCPUs (Intel Xeon).", "Together these used 6.1 vCPU-minutes."]}}